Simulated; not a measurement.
{"formula": "BaCuTeF", "space_group": "P4/nmm", "property": "Seebeck coefficient against doping and temperature", "of": {"carriers": "holes"}, "method": {"name": "Boltzmann equation at a constant relaxation time, on r²SCAN's bands with spin–orbit coupling", "program": "The DFT code and BoltzTraP2 26.3.1", "known_error": "In our only tests with gaps over 1 eV in r²SCAN, on three oxides and TiCoSb, whose gaps reach 2.2 eV, it fell short of all 14 measured coefficients, typically by a third. Our checks add no k-points between the lines that a note describes, so a value can occasionally be off by several times what they show, above all where many bands cross near an edge, as in a supercell."}, "notes": ["Each mass is that of one parabolic band with as many holes and the same conductivity or Seebeck coefficient.", "While one sign of carrier conducts, the coefficient depends on how the relaxation time changes with energy, and not on its length. The second set of values has scattering in proportion to the density of states, which in doped crystals missed measurements by more, nearly always falling short, and sometimes had the wrong sign.", "Doping only moves the Fermi level in the static crystal's bands, which is crude at 10²¹ per cm³. Phonon drag and polarons are left out, and whether the crystal can be so doped or so heated isn't calculated.", "The remaining notes are on the crystal's structure and ground state.", "r²SCAN puts Cu's and Ag's filled d levels too high, so such a compound's gap is typically 0.6 to 1.1 eV too narrow, and can close.", "With spin–orbit coupling a gap in r²SCAN is usually too narrow, so it needn't be nearer the real one than the gap without."], "caution": "Some of these results are doubtful; see the notes after them.", "structure": {"origin_choice": 2, "cell": {"a": 4.422, "c": 9.415}, "sites": [["Ba", "2c", 0.25, 0.25, 0.3433], ["Cu", "2a", 0.75, 0.25, 0], ["Te", "2c", 0.25, 0.25, 0.8401], ["F", "2b", 0.75, 0.25, 0.5]], "relaxed_in": "r²SCAN", "starting_structure": "a calculated one from the Materials Project"}, "values": {"net_doping_per_cm3": [1e+18, 1e+19, 1e+20, 1e+21], "seebeck_coefficient_microvolt_per_K": {"300 K": [495, 297, 112, 45], "600 K": [576, 378, 190, 78], "900 K": [609, 439, 249, 105]}, "seebeck_coefficient_with_scattering_by_density_of_states_microvolt_per_K": {"300 K": [468, 271, 85, 11], "600 K": [534, 336, 143, 28], "900 K": [484, 381, 188, 47]}, "seebeck_coefficient_by_axis_microvolt_per_K": {"a": {"300 K": [495, 298, 112, 45], "600 K": [576, 378, 190, 78], "900 K": [610, 439, 249, 105]}, "c": {"300 K": [397, 198, 21, 69], "600 K": [534, 342, 206, 125], "900 K": [-144, 473, 322, 169]}}, "conductivity_over_relaxation_time_1e18_per_ohm_m_s": {"300 K": [0.042, 0.42, 3.7, 23], "600 K": [0.035, 0.34, 3.2, 23], "900 K": [0.03, 0.29, 2.8, 22]}, "conductivity_over_relaxation_time_by_axis_1e18_per_ohm_m_s": {"a": {"300 K": [0.063, 0.63, 5.5, 34], "600 K": [0.052, 0.51, 4.8, 34], "900 K": [0.045, 0.44, 4.2, 33]}, "c": {"300 K": [0.00025, 0.0022, 0.0072, 0.13], "600 K": [0.00011, 0.001, 0.0073, 0.12], "900 K": [0.00019, 0.00093, 0.0087, 0.12]}}, "undoped_seebeck_coefficient_microvolt_per_K": {"600 K": -371, "900 K": -285}, "undoped_seebeck_coefficient_with_scattering_by_density_of_states_microvolt_per_K": {"600 K": -774, "900 K": -550}, "undoped_seebeck_coefficient_by_axis_microvolt_per_K": {"a": {"600 K": -338, "900 K": -266}, "c": {"600 K": -1006, "900 K": -694}}, "undoped_conductivity_over_relaxation_time_1e18_per_ohm_m_s": {"600 K": 0.00016, "900 K": 0.0088}, "undoped_conductivity_over_relaxation_time_by_axis_1e18_per_ohm_m_s": {"a": {"600 K": 0.00023, "900 K": 0.013}, "c": {"600 K": 2.4e-05, "900 K": 0.0012}}, "undoped_carriers_of_each_sign_per_cm3": {"600 K": 1400000000000000.0, "900 K": 8.6e+16}, "fermi_level_below_the_valence_band_top_eV": {"300 K": [-0.09, -0.03, 0.06, 0.28], "600 K": [-0.23, -0.11, 0.02, 0.27], "900 K": [-0.4, -0.22, -0.03, 0.25]}, "conductivity_mass_in_electron_masses": {"300 K": [0.67, 0.67, 0.76, 1.2], "600 K": [0.82, 0.82, 0.89, 1.2], "900 K": [0.95, 0.96, 1.0, 1.3]}, "seebeck_mass_in_electron_masses": {"300 K": [1.0, 1.0, 0.89, 1.5], "600 K": [0.95, 0.95, 0.95, 1.4], "900 K": [1.0, 1.0, 1.0, 1.3]}, "highest_power_factor_over_relaxation_time_1e10_W_per_m_K2_s": {"300 K": 5.3, "600 K": 14, "900 K": 24}, "doping_at_that_power_factor_per_cm3": {"300 K": 5e+19, "600 K": 1e+21, "900 K": 8e+20}, "seebeck_coefficient_at_that_power_factor_microvolt_per_K": {"300 K": 170, "600 K": 78, "900 K": 117}, "with_a_coefficient_of_at_least_100_microvolt_per_K": {"highest_power_factor_over_relaxation_time_1e10_W_per_m_K2_s": {"600 K": 12}, "doping_at_that_power_factor_per_cm3": {"600 K": 5e+20}, "seebeck_coefficient_at_that_power_factor_microvolt_per_K": {"600 K": 100}}, "gap_of_these_bands_eV": 1.07}, "ground_state": {"method": "r²SCAN", "program": "dft", "energy_above_hull_meV_per_atom": 0, "magnetic_order": "none"}, "notes_on_the_results": {"notes": ["The undoped crystal's own electrons and holes change the coefficient by 10 μV/K or more up to 10¹⁸ per cm³ at 900 K, and the second set's often at heavier doping and lower temperature too. Those values hang on the gap, and on giving electrons and holes the same relaxation time. r²SCAN usually makes a gap too narrow. HSE06 gives these bands a gap of 1.72 eV.", "The bands have a gap of 1.07 eV, against a gap of 1.23 eV without spin–orbit coupling.", "Within 0.3 eV of their top, the valence bands have maxima at Γ (one valley) and at Γ (one valley, 0.25 eV lower).", "The sums count the calculated bands' states within 1.2 eV of the band edges, with BoltzTraP2's limit on the Fermi function's argument (fd._FD_XMAX) set to 60. For the second set, our script finds the mean squared velocity at each energy in bins of 0.005 meV, on up to eight randomly shifted k-meshes.", "BoltzTraP2 interpolated the bands from 302 k-points that symmetry leaves distinct, and misses further points near the edges by about 1 meV. The crystal's lattice planes lie up to 9.4 Å apart, so each k-point near a band edge was put on a line of 16 across the zone, at right angles to those planes. As a check, the sums were repeated with lines of half as many, and with a Fourier series that is smoother from one line to the next, each time with other random shifts. That changes the given tables of Seebeck coefficients and conductivities by 2% or less, with a coefficient's size taken as at least 86 μV/K and at most 500.", "The undoped values hang on the gap, and the coefficient above all on the assumption that electrons and holes have the same relaxation time. At 600 and 900 K they hold only for a perfect crystal, since a real one's defects can outnumber so few carriers. At 300 K so few carriers cross the gap that they aren't given.", "The values without an axis are for grains of all orientations side by side. It can conduct under 5% as well along c as it does at best, so the coefficient there is of little use, and a few carriers of the other sign can set it.", "The highest power factor is sought among the dopings of 10¹⁷ to 10²¹ per cm³ that give the coefficient the carriers' own sign, and leave the Fermi level within 0.5 eV of the gap. At 600 K it is still rising at one of those limits. At 600 K its coefficient is under 100 μV/K in size, so the carriers' own conduction of heat would leave a poor thermoelectric."]}, "run_times": {"this_property": ["r²SCAN+SOC single point with band energies, 3 runs (8 atoms, 75 k-points): from 13 s (bands at 30 k-points) to 16 s (bands at 53 k-points) on 16 vCPUs (AMD EPYC), summing to 45 s.", "r²SCAN+SOC single point with band energies (8 atoms, 75 k-points, bands at 192 k-points): 92 s on 4 vCPUs (Intel Xeon).", "BoltzTraP2, band interpolation and Boltzmann transport, 3 runs (8 atoms, 8 bands): from 11 s (302 irreducible k-points) to 13 s (168 irreducible k-points) on 4 vCPUs (AMD EPYC), summing to 36 s.", "BoltzTraP2, band interpolation and search for valleys (8 atoms, 8 bands, 116 irreducible k-points): 2 s on 4 vCPUs (AMD EPYC).", "Together these used 21 vCPU-minutes."]}}